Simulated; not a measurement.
{"formula": "ZrAt2Br", "space_group": "Cmcm", "property": "optical response and colour of a metal", "method": {"name": "r²SCAN+rVV10", "program": "dft", "known_error": "In our tests on 21 metals, its reflectance near 633 nm missed the measured one by 4 percentage points in the median, but by 19 to 28 in copper, TiN and AuAl₂, and in an earlier test by 38 in VN."}, "notes": ["The spectrum is that of independent particles, without local fields or spin–orbit coupling. The free electrons' damping isn't calculated, but taken as 0.1 eV. The transitions between bands are smeared by 0.1 eV, and their lifetimes, which would smooth peaks and dips, are left out.", "A reflectance is a flat surface's at normal incidence, and the colour is that of its mirror reflection in daylight. They and ε are means over polarisations. The film is free-standing and has that mean ε, and the sunlight is AM1.5G. The sphere is far smaller than the wavelength, and a value for a range is a mean over photon energy.", "The lowest plasmon is taken as the first energy at which ε₁ rises through zero with an ε₂ under 2, or under 5 if that zero is sharp. The strongest peak of energy loss can lie far higher.", "The remaining notes are on the crystal's structure and ground state.", "Nearly all the compounds of At from which the hull is built are copies of like elements' compounds, so a missing competing phase is likelier than usual.", "Spin–orbit coupling, left out unless a result names it, is strong in At. In our r²SCAN tests it raised four astatides' formation energies by 0.2 eV per At atom, lowered KAtF₄'s by as much, and narrowed the astatides' gaps by up to 0.9 eV."], "caution": "Some of these results are doubtful; see the notes after them.", "structure": {"cell": {"a": 13.436, "b": 6.953, "c": 6.455}, "sites": [["Zr", "4a", 0, 0, 0], ["At", "8g", 0.1608, 0.1917, 0.25], ["Br", "4c", 0, 0.6894, 0.25]], "relaxed_in": "r²SCAN+rVV10", "starting_structure": "a guess, made by putting other elements into another crystal's structure, with its cell estimated from like compounds, by learned potentials and a fit to DFT's volumes"}, "values": {"unscreened_plasma_energy_of_free_electrons_eV": 2.22, "least_unscreened_plasma_energy_over_polarisations_eV": 0.57, "polarisation_of_plasmon_and_onset": "along c", "lowest_plasmon_eV": 1.53, "interband_onset_eV": 0.31, "width_of_clear_window_above_plasmon_eV": 1.19, "reflectance_percent": {"450 nm": 28, "550 nm": 20, "633 nm": 16, "650 nm": 16}, "permittivity_at_633_nm": {"ε1": 5.8, "ε2": 0.46}, "interband_ε2": {"0.5 eV": 1.8, "0.75 eV": 1.2, "1 eV": 0.52, "1.25 eV": 0.31, "1.5 eV": 0.21, "2 eV": 0.41, "3 eV": 5.9, "5 eV": 6.3}, "colour_CIELAB": {"L*": 52, "a*": 0, "b*": -13, "C*": 13}, "sunlight_absorbed_by_an_opaque_piece_percent": 74, "daylight_through_a_10_nm_film_percent": 84, "width_of_hyperbolic_range_eV": 1.14, "absorption_of_a_small_sphere_in_water_um2_per_um3": {"400 to 700 nm": 4.4, "700 to 1350 nm": 9.3}, "mean_interband_ε2_from_800_to_2500_nm": 0.77}, "ground_state": {"method": "r²SCAN+rVV10", "program": "dft", "energy_above_hull_meV_per_atom": 7, "magnetic_order": "none"}, "notes_on_the_results": {"notes": ["The free electrons' plasma energy is 2.22 eV (0.8 along a, 0.6 along b and 3.7 along c). The plasmon is given for light polarised along c, where the crystal conducts best. With the transitions between bands, the lowest plasmon lies at 1.53 eV, where that polarisation's ε₁ rises through zero and ε₂, with the free electrons' part, is 0.67. By axis, the lowest plasmons are: none under 8 eV (a zero at 0.29 eV is too damped) along a, none under 8 eV (a zero at 0.20 eV is too damped) along b and 1.53 eV along c.", "Up to 8 eV, the mean ε₂ of the transitions between bands has 5 peaks, of which the lowest in energy and the most prominent are 2.0 at 0.6 eV, 6.4 at 3.4 eV, 6.3 at 5.0 eV and 5.3 at 7.4 eV. For light polarised along c, the ε₂ of the transitions between bands first reaches 1 at 0.31 eV. It stays under 1 from the plasmon up to 2.72 eV, which is a clear window of 1.19 eV.", "At 633 nm, by axis, ε is 8.0 + 0.74i along a, 6.5 + 0.22i along b and 3.0 + 0.42i along c. Depending on the polarisation, it reflects 23% along a, 19% along b and 7% along c, a contrast of 15 points by the unrounded values.", "Between 0.5 and 5 eV, a small sphere of it in water absorbs with its most prominent peak at 1.24 eV, where its cross-section for each volume is 38 μm² per μm³ and ε is −3.4 + 1.2i for the polarisation that absorbs most. The sphere's plasmon needs ε₁ near −3.5 and a small ε₂.", "From 0.3 eV, the lowest energy that is looked at, to 1.44 eV the crystal is hyperbolic: ε₁ is negative for one polarisation and positive for another, and in both larger in size than ε₂. The loss matters least at 0.96 eV, where ε is 5.8 + 0.48i along a, 5.2 + 0.45i along b and −9.9 + 2.5i along c. Its upper end is set by the negative ε₁, and just beyond it ε is −0.75 + 0.76i along c.", "Local fields would change ε most for light polarised perpendicular to its chains. Its free electrons move almost only along one direction. Such a metal often opens a gap by a Peierls distortion, which needs a larger cell or less symmetry than the relaxation allows."]}, "run_times": {"this_property": ["r²SCAN+rVV10 single point with independent-particle optics (8 atoms, 240 k-points, 90 empty bands, k·p interpolation between the k-points): 83 min on 4 vCPUs (Intel Xeon)."]}}